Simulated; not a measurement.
{"formula": "CoVTe4", "space_group": "P2/m", "property": "relaxed structure and formation energy", "method": {"name": "r²SCAN+rVV10", "program": "dft", "known_error": "On layered crystals in our tests, it missed measured formation enthalpies by 0.08 eV per atom and volumes by 1.9% on average. Its competing phases and elements may have used any of our builds. Put on one zero, their energies agreed within 0.13 meV per atom in nine of ten, but about one magnetic run in fifty ended in another state."}, "notes": ["A learned potential took the relaxation's first steps, and DFT finished it. No distortion of lower symmetry was looked for, except any that an order of spins or orbitals brings, so the crystal may be unstable against one.", "The values with spin–orbit coupling rest on a further run, with no atom moved and the spins started along c. All the others leave it out.", "The hull is built from a list of measured and predicted phases of these elements, in the same method. Most of those were relaxed by a learned potential and then loosely by DFT, which in a few left the potential's cell as it was.", "In our tests the cohesive energies of 22 transition metals missed by 0.4 eV per atom on average, and a compound carries its elements' errors in proportion.", "The states at the Fermi level are averaged over about 0.1 eV.", "A label such as Te1 counts that element's sites, in the structure's order.", "The formation energy is relative to ferromagnetic fcc Co (lower in r²SCAN+rVV10 than its usual form), bcc V and trigonal Te.", "Our list of phases has no other structure of this formula, so none was compared.", "r²SCAN+rVV10 can give a metal moments that are too large, or that the real one lacks, and can choose the wrong order."], "caution": "Some of these results are doubtful; see the notes after them.", "values": {"formation_energy_eV_per_atom": -0.256, "energy_above_hull_meV_per_atom": 114, "cohesive_energy_eV_per_atom": 3.58, "band_gap_eV": 0.0, "states_at_fermi_level_per_eV_per_atom": 0.62, "unenhanced_sommerfeld_coefficient_mJ_per_K2_per_mol_of_atoms": 1.46, "density_g_per_cm3": 7.04, "volume_Å3_per_atom": 24.39, "magnetic_order": "antiferromagnetic", "kind_of_order_is_decided_in_this_method": false, "net_moment_μB_per_formula_unit": 0.0, "formation_energy_with_spin_orbit_eV_per_atom": -0.256, "band_gap_with_spin_orbit_eV": 0.0, "states_at_fermi_level_with_spin_orbit_per_eV_per_atom": 0.64, "dimensions_of_bonding": 2, "is_polar": false, "nearest_neighbours_Å": {"Co–Te": 2.54, "V–Te": 2.69}, "neighbours": {"Co": "6 Te (4 at 2.54 and 2 at 2.60 Å) [CoTe₆ octahedron, angles 86 to 94°]", "V": "6 Te (2 at 2.69 and 4 at 2.70 Å) [VTe₆ octahedron, angles 85 to 95°]", "Te1": "1 Co at 2.60 Å and 2 V at 2.70 Å", "Te2": "2 Co at 2.54 Å and 1 V at 2.69 Å"}, "shortest_distances_of_other_pairs_Å": {"Co–Co": 3.71, "V–V": 3.71, "Co–V": 3.79}, "lowest_mixture_of_other_formulas": [{"formula": "CoTe2", "space_group": "Pnnm", "share_of_atoms": 0.5, "formation_energy_eV_per_atom": -0.192, "structure_is_from": "the Materials Project"}, {"formula": "VTe2", "space_group": "Pa-3", "share_of_atoms": 0.5, "formation_energy_eV_per_atom": -0.547, "structure_is_by_analogy": true}], "energy_above_that_mixture_meV_per_atom": 114}, "structure": {"cell": {"a": 5.977, "b": 3.709, "c": 6.604, "beta": 91.36}, "sites": [["Co", "1a", 0, 0, 0], ["V", "1f", 0, 0.5, 0.5], ["Te", "2m", 0.2594, 0, 0.3225], ["Te", "2n", 0.2372, 0.5, 0.8518]], "relaxed_in": "r²SCAN+rVV10", "before_relaxation": {"source": "a calculated one from the Alexandria database", "space_group": "P2/m", "cell": {"a": 6.117, "b": 3.726, "c": 6.55, "beta": 90.68}, "sites": [["Co", "1a", 0, 0, 0], ["V", "1f", 0, 0.5, 0.5], ["Te", "2m", 0.2577, 0, 0.3226], ["Te", "2n", 0.236, 0.5, 0.8493]]}}, "notes_on_the_results": {"notes": ["Through its 6 Te, Co shares edges with 2 Co and 4 V. Through its 6 Te, V shares edges with 4 Co and 2 V.", "The strongest bonds, judged by their lengths, form layers, and the shortest contact between those is Te–Te at 3.66 Å.", "The magnetic order is undecided, since the lowest states are too close to rank with confidence."]}, "run_times": {"relaxation_and_ground_state": ["The learned potential PET-OMat, first guess at the structure, which DFT may not use (6 atoms): 7 s on 4 vCPUs (Intel Xeon).", "r²SCAN+rVV10 single point, 6 runs (6 atoms): from 14 s (216 k-points, light settings) to 34 s (192 k-points, spin-polarised, light settings) on 4 vCPUs (Intel Xeon), summing to 2.5 min.", "r²SCAN+rVV10 single point, 20 runs (spin-polarised, light settings): from 5 s (6 atoms, 224 k-points) to 55 s (24 atoms, 60 k-points) on 16 vCPUs, summing to 4.5 min.", "r²SCAN+rVV10 relaxation, 3 runs (spin-polarised): from 14 s (6 atoms, 280 k-points, 7 steps) to 31 s (6 atoms, 576 k-points, 6 steps) on 16 vCPUs (AMD EPYC), summing to 67 s.", "r²SCAN+rVV10 single point with band energies (12 atoms, 288 k-points, bands at 211 k-points, spin-polarised): 27 s on 16 vCPUs (AMD EPYC).", "r²SCAN+rVV10 single point with density of states (12 atoms, 72 k-points, 576-point k-mesh for the density of states, spin-polarised): 27 s on 16 vCPUs (AMD EPYC).", "r²SCAN+rVV10+SOC single point with density of states (12 atoms, 72 k-points, 576-point k-mesh for the density of states): 87 s on 16 vCPUs (AMD EPYC).", "Together these used 2.3 vCPU-hours."]}}